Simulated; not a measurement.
{"formula": "Sr2Ag5Zn12", "space_group": "R-3m", "property": "plasma frequency and Fermi velocity", "method": {"name": "r²SCAN", "program": "The DFT code and BoltzTraP2 26.3.1", "known_error": "In our tests on 28 metals, its plasma frequencies missed the measured ones by 13% in the median and were mostly too high, most of all in the magnets Fe and FeSn, at 1.7 and 2.6 times the measured."}, "notes": ["BoltzTraP2 interpolated the bands from 12546 irreducible k-points. The sums over the Fermi surface are at 300 K, without spin–orbit coupling. The plasma frequency is Drude's, unscreened. All electrons are taken to have one mean free path λ, which isn't calculated. Correlations that make electrons heavier are left out."], "values": {"plasma_frequency_eV": 4.58, "rms_fermi_velocity_1e5_m_per_s": 5.87, "resistivity_times_mean_free_path_1e-16_ohm_m2": 15.5, "lowest_plasma_frequency_eV": 4.38, "highest_plasma_frequency_eV": 4.97, "resistivity_times_mean_free_path_along_best_axis_1e-16_ohm_m2": 13.7, "resistivity_times_mean_free_path_along_worst_axis_1e-16_ohm_m2": 16.7}, "structure": {"cell": {"a": 9.319, "c": 13.387}, "sites": [["Sr", "6c", 0, 0, 0.3417], ["Ag", "6c", 0, 0, 0.1024], ["Ag", "9d", 0.5, 0, 0.5], ["Zn", "18f", 0.2921, 0, 0], ["Zn", "18h", 0.1632, 0.8368, 0.4898]], "relaxed_in": "r²SCAN", "starting_structure": "a calculated one from the Alexandria database"}, "ground_state": {"method": "r²SCAN", "program": "dft", "energy_above_hull_meV_per_atom": 55, "magnetic_order": "none"}, "notes_on_the_results": {"notes": ["The plasma frequency is 4.38 eV in the ab plane and 4.97 along c, with a root mean square of 4.58. On their own k-mesh, these sums have 0.41 states per eV and atom at the Fermi level.", "The resistivity times λ is 16.7 × 10⁻¹⁶ Ω m² in the ab plane and 13.7 along c, with a harmonic mean of 15.5."]}, "run_times": {"this_property": ["r²SCAN single point with band energies, 29 runs (19 atoms, 175 k-points): from 16 s (bands at 35 k-points) to 5.0 min (bands at 996 k-points) on 16 vCPUs, summing to 62 min.", "BoltzTraP2, band interpolation and Boltzmann transport, 5 runs (19 atoms): from 4 s (9 bands, 35 irreducible k-points) to 20 s (9 bands, 1,353 irreducible k-points) on 4 vCPUs (AMD EPYC), summing to 45 s.", "BoltzTraP2, band interpolation and Boltzmann transport, 2 runs (19 atoms, 9 bands): 67 s (3,984 irreducible k-points) and 17 min (12,546 irreducible k-points) on 32 vCPUs.", "Together these used 26 vCPU-hours."]}}